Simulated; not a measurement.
{"property": "core-level binding energies and their shifts (XPS)", "surface": "Si(100)-(2×1), with one Br on each dimer atom", "species": "GaMe3 (trimethylgallium), after a reaction on the surface. It is split into C2H6BrGa (with Br from the slab, with no bond to the surface) and CH3 (bonded to the surface's Si). Within the adsorbate 1 Ga–C bond opened. Within the slab 1 Br–Si bond opened.", "structure_from": "r²SCAN+rVV10 in our DFT code relaxed it, after a search with a learned potential. That search was for the whole adsorbate and met this product on the way, so other products may lie lower, and the barrier to it wasn't calculated. In that functional it lies at -1.36 eV from the clean slab and the free adsorbate.", "series": ["Core levels of the products of the adsorption of the compounds MMe3 on Si(100)-(2×1), with one Br on each dimer atom, changing the central atom M", "Core levels of the products of the adsorption of GaMe3 on Si(100), changing how the surface is ended"], "slab": "The slab was cut from the bulk crystal, with 7 atomic layers and an H-capped back. The lowest 2 layers and their H are held. Here its cell has 56 Si, 25 H, 8 Br, Ga and 3 C in all, on 1.18 nm², which makes 0.85 of the added species per nm².", "definition": "A binding energy is the energy that takes one electron out of that atom's core shell, with the other electrons relaxed and the nuclei held, as in the main line of an X-ray photoelectron spectrum (XPS). It counts from the clean face's vacuum level, with the substrate's own lines held where they are on the clean face, as spectra are aligned in practice. A measured spectrum counts from the sample's Fermi level, and so lies several eV lower, so it's the distances between the lines here, the substrate's included, that compare with one. A shift is this line less the other, so that a positive one is a higher binding energy. Its initial-state part is the change in the depth of the shell's Kohn–Sham level without a hole, and its final-state part is the rest, which is negative where the hole is better screened. Satellites, multiplets and vibrations are left out.", "method": "Plane-wave PAW DFT in VASP 6.6.1, in r²SCAN, HSE06 and PBEsol, all on that one structure, with a cutoff of 450 eV, real-space projectors, Gaussian smearing of 0.05 eV, a shifted 2×2 mesh, and the Coulomb kernel cut off across the vacuum. The PAW files are Si_GW, H, Br_GW, Ga_d and C. Each energy is the difference of two self-consistent total energies, with and without the hole (ΔSCF). The hole is spherical and has no spin, and the rest of the core is frozen. The runs have no spin. The electron leaves the slab. Our own classical correction turns the thin slab, with a hole in every cell, into a thick solid with one hole. It treats the hole as a charge in a layered dielectric (after Komsa and Pasquarello, Phys. Rev. Lett. 110, 095505, 2013), whose permittivity is the slab's own answer to a field in r²SCAN. With a hole the bands' fillings are held, with few or no empty bands, so VASP's warnings of too few bands and of their order are expected. The energy is minimised until a step gains under 3 meV, or for at most 16 steps (twice, if those still gain over 30), in PBEsol from the ground state's orbitals, and then in each other functional from the last one's. That aims at the state which grows out of the ground state, though where the hole pulls an empty level down, electrons can drift into it. HSE06 took one point of that mesh, plus r²SCAN's change from there to the whole mesh. Charges are Bader's, from critic2, and count the hole's own. They're only a rough guide to a shift, since a hole makes its atom's basin swell, and the border between two atoms of one element moves easily. So a species' gain of Bader electrons overstates what the hole draws from the slab, most of all where its atom is bonded to the surface. A bond here is a distance within about 0.4 Å of the sum of two covalent radii.", "scale": "The calculation gives only differences, so each functional is made to match one measured line of each element, which no shift depends on: Ga 2p3/2 at 1116.4 eV from the Fermi level in gallium (as given by the X-Ray Data Booklet), with HSE06 made to match r²SCAN on GaMe3 gas instead; C 1s at 290.84 eV in CH4 gas (as given by Wang and Chong, 2025); Si 2p3/2 at 107.1 eV in SiH4 gas (our estimate from the 107.3 eV that Ozaki et al., 2016 give for Si 2p, which we take for the doublet's centre); Br 3d5/2 at 77.36 eV in HBr gas (as given by Beach, 1985). ", "known_errors": "Our lab check was on bare and ended faces of Si, Ge, diamond and SiC, small organic molecules on Si and Ge, and bare III–V faces. r²SCAN missed 31 measured shifts between two lines of one element in one sample by 0.12 eV on average, or 25% of their mean size (HSE06 by 0.12 eV and PBEsol by 0.14 eV), and by 0.6 at most, and had the right sign in 24 of the 25 of 0.2 eV or more. It missed 6 distances between lines of unlike elements by 0.17 eV on average, or 0.06% (HSE06 by 0.16 eV and PBEsol by 0.24 eV), and by 0.3 at most. In a change of those from one species or surface to another it missed by 0.23 eV, or 25% of the changes' mean size. That met our own marks. It had no case like this one, with such a species on this sort of substrate, so these values' errors may be larger. The scale of Ga is set in a metallic crystal, and carries over to other materials less well. On such scales r²SCAN's binding energies of gases were off from measurements by -0.1 to +0.1 eV for Sn, -1.2 to -0.3 eV for Ti, -1.1 to -0.3 eV for Cr, +0.3 to +0.4 eV for Fe and +0.2 to +0.9 eV for Co (at most 0.3%), and no other element was tested. A distance between such a line and another element's has that error too, and shifts between like compounds should be surer. On the molecules by which we chose the PAW files, r²SCAN's shifts differed on average from those of all-electron PySCF, whose whole core relaxes, by 0.04 eV for Ga (2%; 4 molecules; 0.29 eV in the final-state part alone), 0.05 eV for C (1%; 10 molecules; 0.03 eV in the final-state part alone), 0.18 eV for Si (7%; 6 molecules; 0.11 eV in the final-state part alone) and 0.08 eV for Br (3%; 4 molecules; 0.01 eV in the final-state part alone). In tests on a few insulators and semiconductors, a line moved by 0.03 eV on average and 0.16 at most with the holes twice as far apart, at the same coverage (21 holes, in PBEsol); by 0.03 eV on average and 0.10 at most with a thicker slab (9 holes, in PBEsol); by 0.01 eV on average and 0.08 at most with a finer k-mesh (15 holes, in PBEsol); by 0.03 eV on average and 0.13 at most with a cutoff of 600 eV and exact projectors (9 holes, in r²SCAN). No shift of a surface species from a free molecule was checked against measurements, and such a one also has the error of the face's vacuum level. The lines are for this coverage, and include the field of the species in the other cells. In three PBEsol tests outside metals, a quarter of the coverage moved a line by 0.14 to 0.37 eV, or 14 to 27% of the species' change to the vacuum level. A line also depends on its structure: bonds 0.02 Å shorter moved one molecule's Hf 4f by 0.22 eV.", "substrate": {"about": "Its own lines are of a hole on one atom near the clean slab's middle, which is only 6 Å under its outermost atoms, moved by their initial-state shifts to the mean of that element's atoms there.", "binding_energy_eV": {"Si 2p3/2": {"r²SCAN": 104.68, "HSE06": 104.81, "PBEsol": 104.76}}, "standard_deviation_of_those_atoms'_levels_in_r²SCAN_eV": {"Si": 0.15}, "electronic_permittivity_in_the_slab's_middle_in_r²SCAN": 11.7, "change_of_the_vacuum_level_from_the_clean_face's_in_r²SCAN_eV": -0.14}, "lines": [{"line": "Ga 2p3/2", "atom": "Ga1", "which_is": "Ga in C2H6Ga, bonded to 2 C, and to Br of the surface", "atoms_like_it_with_itself": 1, "bond_lengths_ang": {"C": [1.94, 1.94], "surface Br": [2.33]}, "height_over_the_clean_face's_outermost_heavy_atom_ang": 2.8, "binding_energy_eV": {"r²SCAN": 1123.01, "HSE06": 1123.06, "PBEsol": 1122.82}, "shifts": [{"from": "free GaMe3's Ga bonded to 3 C", "eV": {"r²SCAN": -0.15, "HSE06": -0.1, "PBEsol": -0.25}, "initial-state_part_in_r²SCAN_eV": 1.16, "final-state_part_in_r²SCAN_eV": -1.31}], "in_r²SCAN": {"bader_charge_without_and_with_the_hole_e": [1.26, 1.5], "species'_gain_of_bader_electrons_with_the_hole": 0.35, "correction_for_the_hole's_images_already_included_eV": 3.43}}, {"line": "C 1s", "atom": "C2", "which_is": "C in CH3, bonded to 3 H, and to Si of the surface", "atoms_like_it_with_itself": 1, "bond_lengths_ang": {"H": [1.09, 1.09, 1.09], "surface Si": [1.88]}, "height_over_the_clean_face's_outermost_heavy_atom_ang": -0.2, "binding_energy_eV": {"r²SCAN": 288.97, "HSE06": 289.02, "PBEsol": 288.93}, "shifts": [{"from": "free GaMe3's C bonded to 3 H and Ga", "eV": {"r²SCAN": -0.61, "HSE06": -0.58, "PBEsol": -0.75}, "initial-state_part_in_r²SCAN_eV": 1.37, "final-state_part_in_r²SCAN_eV": -1.98}], "in_r²SCAN": {"bader_charge_without_and_with_the_hole_e": [-0.86, -1.44], "species'_gain_of_bader_electrons_with_the_hole": 0.33, "correction_for_the_hole's_images_already_included_eV": 2.86}}, {"line": "C 1s", "atom": "C3", "which_is": "C in C2H6Ga, bonded to 3 H and Ga", "atoms_like_it_with_itself": 2, "bond_lengths_ang": {"H": [1.09, 1.09, 1.09], "Ga": [1.94]}, "height_over_the_clean_face's_outermost_heavy_atom_ang": 3.0, "binding_energy_eV": {"r²SCAN": 289.06, "HSE06": 289.09, "PBEsol": 289.1}, "shifts": [{"from": "free GaMe3's C bonded to 3 H and Ga", "eV": {"r²SCAN": -0.52, "HSE06": -0.51, "PBEsol": -0.57}, "initial-state_part_in_r²SCAN_eV": 0.75, "final-state_part_in_r²SCAN_eV": -1.27}], "in_r²SCAN": {"bader_charge_without_and_with_the_hole_e": [-0.43, -1.24], "species'_gain_of_bader_electrons_with_the_hole": 0.21, "correction_for_the_hole's_images_already_included_eV": 3.5}}, {"line": "Si 2p3/2", "atom": "Si4", "which_is": "surface Si bonded to 3 Si, and to C of the species", "atoms_like_it_with_itself": 1, "bond_lengths_ang": {"Si": [2.36, 2.36, 2.41], "species C": [1.88]}, "height_over_the_clean_face's_outermost_heavy_atom_ang": -2.0, "binding_energy_eV": {"r²SCAN": 104.86, "HSE06": 104.98, "PBEsol": 104.9}, "shifts": [{"from": "the substrate's own line", "eV": {"r²SCAN": 0.17, "HSE06": 0.17, "PBEsol": 0.14}, "initial-state_part_in_r²SCAN_eV": -0.03, "final-state_part_in_r²SCAN_eV": 0.2}], "in_r²SCAN": {"bader_charge_without_and_with_the_hole_e": [0.92, -0.64], "correction_for_the_hole's_images_already_included_eV": 2.66}}, {"line": "Br 3d5/2", "atom": "Br5", "which_is": "surface Br bonded to Ga of the species", "atoms_like_it_with_itself": 1, "bond_lengths_ang": {"species Ga": [2.33]}, "height_over_the_clean_face's_outermost_heavy_atom_ang": 2.7, "binding_energy_eV": {"r²SCAN": 74.02, "HSE06": 74.02, "PBEsol": 74.04}, "in_r²SCAN": {"bader_charge_without_and_with_the_hole_e": [-0.58, 0.13], "correction_for_the_hole's_images_already_included_eV": 3.43}}], "agreement_of_the_functionals": {"shifts_whose_sign_they_agree_on": 3, "shifts_whose_sign_they_disagree_on": 0, "other_shifts_within_0.1_eV_of_zero_in_one_or_more": 1, "their_mean_span": "0.11 eV, or 29% of the shifts' mean size"}, "clean_face's_top_atoms'_binding_energies_in_r²SCAN_eV": ["Br bonded to Si, 0.0 Å deep: 74.41", "Si bonded to Br and 3 Si, 2.1 Å deep: 105.45", "Si bonded to 4 Si, 3.3 Å deep: 104.61"], "structure": {"about": "In Å, with z along the outward normal. The atoms with lines are numbered, and the rest of the species and the slab's nearest atoms follow.", "cell_ang": [[10.872, 0.0, 0.0], [0.0, 10.872, 0.0], [0.0, 0.0, 26.0]], "atoms": ["Ga1 0.00 0.00 0.00", "C2 0.15 -0.53 -3.05", "C3 1.77 -0.76 0.22", "Si4 0.53 -0.93 -4.85", "Br5 0.01 2.33 -0.07", "C -1.80 -0.73 -0.01", "H -2.34 -0.36 0.87", "H -1.80 -1.82 0.00", "H -2.34 -0.37 -0.89", "H -0.21 -1.44 -2.56", "H 1.07 -0.19 -2.58", "H -0.61 0.25 -2.98", "H 2.48 -0.28 -0.47", "H 2.12 -0.56 1.24", "H 1.77 -1.83 0.05", "Si -1.24 -1.85 -6.12", "Si 1.45 0.84 -6.12", "Si 2.23 -2.63 -4.92", "Br -2.61 2.26 -2.82", "Br 2.66 2.27 -2.82", "Br -2.68 -3.08 -2.83", "Br 2.75 -3.14 -2.81", "Si 2.76 -0.43 -7.60", "Si 0.04 -3.15 -7.60"]}, "run_times": ["the ground state of a slab in VASP, in PBEsol and then r²SCAN, with its answer to a field (93 atoms): 522 s on 16 vCPUs (Intel Xeon).", "the ground state of a slab in VASP, in PBEsol and then r²SCAN and then HSE06 (93 atoms): 536 s on 16 vCPUs (Intel Xeon).", "a core hole of a slab in VASP, in PBEsol and then r²SCAN, 5 runs (93 atoms): 303 to 380 s each on 16 vCPUs (AMD EPYC).", "a core hole of a slab in VASP, in PBEsol and then r²SCAN and then HSE06, 5 runs (93 atoms): 375 to 489 s each on 16 vCPUs (AMD EPYC, Intel Xeon)."]}